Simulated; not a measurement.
{"formula": "Cs2Hg6S7", "space_group": "P4_2nm", "property": "the gap and the moments in a hybrid functional", "method": {"name": "a hybrid functional, starting from the crystal as relaxed in r²SCAN+rVV10", "program": "dft", "settings": {"hybrid": "B3LYP"}, "run_in": "B3LYP", "as_run": ["The DFT code calculated the crystal as relaxed in r²SCAN+rVV10, with no atom moved, in B3LYP, which has 20% exact exchange at every range, with parameters fitted to molecules."], "in_general": "Bands and any moments are made self-consistent in the hybrid from the ground state's magnetic order, with atoms held and without spin–orbit coupling. The less a crystal screens, the more exact exchange it needs. In our tests against 125 nonmagnetic solids' measured gaps, HSE06 was mostly nearer where PBE0 gave under 5 eV, which averaged 0.5 too wide. PBE0 was nearer above. Beyond 6.5 eV both fell short. The DFT code gives the levels and the moments, and our own scripts find the band edges among them."}, "notes": ["The DFT code calculated the crystal as relaxed in r²SCAN+rVV10, with no atom moved, in B3LYP, which has 20% exact exchange at every range, with parameters fitted to molecules."], "values": {"band_gap_by_B3LYP_in_eV": 1.82}, "structure": {"cell": {"a": 14.006, "c": 4.173}, "sites": [["Cs", "4c", 0.1694, 0.1694, 0], ["Hg", "4c", 0.4014, 0.4014, 0.1083], ["Hg", "8d", 0.0749, 0.652, 0.0085], ["S", "2a", 0, 0, 0.284], ["S", "4c", 0.3163, 0.3163, 0.5061], ["S", "8d", 0.0205, 0.3062, 0.5077]], "relaxed_in": "r²SCAN+rVV10", "starting_structure": "a measured one from the Crystallography Open Database"}, "notes_on_the_results": {"notes": ["Band gap (B3LYP): 1.82 eV, direct, at Γ. r²SCAN+rVV10's own gap is 0.97 eV, and direct."]}, "run_times": {"this_calculation": ["B3LYP single point (30 atoms, 12 k-points): 42 s on 32 vCPUs (Intel Xeon).", "B3LYP single point with band energies (30 atoms, 12 k-points, bands at 1 k-point): 64 s on 32 vCPUs (Intel Xeon).", "Together these used 57 vCPU-minutes."]}}